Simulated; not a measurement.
{"formula": "Ti3TaO8", "space_group": "P2", "property": "band gap and magnetic moments under pressure", "method": {"name": "r²SCAN+U (U = 1.4 eV on Ti), from cells of slightly less and more volume with the shape and atoms relaxed, at 0 K", "program": "dft", "known_error": "In our tests of r²SCAN on nine mostly stiff crystals without moments, the gap's dE/d ln V was on average 1.0 eV from the measured one and its dE/dP 7 meV per GPa, though a soft crystal's error per GPa can be many times that, and those tests say nothing of a magnet's slopes."}, "notes": ["The slopes leave out spin–orbit coupling, which can change them.", "The remaining notes are on the crystal's structure and ground state.", "r²SCAN+U can choose the wrong magnetic order, or give one to a crystal that really has none.", "A U can give moments to a compound with one d electron that really has none, as it does the metal SrVO₃, and VO₂, whose ions really pair."], "caution": "Some of these results are doubtful; see the notes after them.", "structure": {"cell": {"a": 4.623, "b": 5.563, "c": 5.018, "beta": 89.86}, "sites": [["Ti", "1a", 0, 0, 0], ["Ti", "1b", 0, 0.6707, 0.5], ["Ti", "1c", 0.5, 0.5157, 0], ["Ta", "1d", 0.5, 0.1718, 0.5], ["O", "2e", 0.228, 0.9576, 0.653], ["O", "2e", 0.2316, 0.7202, 0.1723], ["O", "2e", 0.2813, 0.2303, 0.172], ["O", "2e", 0.2695, 0.4651, 0.6709]], "relaxed_in": "r²SCAN+U (U = 1.4 eV on Ti)", "starting_structure": "a guess, made by putting other elements into another crystal's structure, and relaxing or resizing it with learned potentials"}, "values": {"gap_slope_with_pressure_meV_per_GPa": -14.0, "gap_slope_with_log_volume_eV": 3.11, "least_direct_gap_slope_with_log_volume_eV": 2.84, "log_moment_slope_with_log_volume": 0.06, "hydrostatic_bulk_modulus_GPa": 222}, "ground_state": {"method": "r²SCAN+U", "program": "dft", "energy_above_hull_meV_per_atom": 13, "band_gap_eV": 0.46, "band_gap_with_spin_orbit_eV": 0.46, "magnetic_order": "ferromagnetic", "kind_of_order_is_decided_in_this_method": false}, "notes_on_the_results": {"notes": ["With 2% less and more volume (steps of 0.02 in ln V), and the shape and atoms relaxed, in the same magnetic order, the pressure changes by +4.62 and −4.27 GPa, which is a bulk modulus of 222 GPa. Each 1% of volume changes a by 0.33%, b by 0.36% and c by 0.31%, and the angles too.", "The r²SCAN+U gap changes by −61 meV when squeezed and by +63 meV when stretched, so dE/d ln V is 3.11 eV and dE/dP is −14.0 meV per GPa.", "The least direct gap changes by −56 meV when squeezed and by +58 meV when stretched, so its dE/d ln V is 2.84 eV and its dE/dP is −12.8 meV per GPa.", "The integral of the spin density's size, which is 0.09 μB per atom, changes by −0.10% when squeezed and by +0.13% when stretched, so d ln m/d ln V is 0.06. The net moment doesn't change.", "Its elastic constants didn't settle whether the structure is mechanically stable, and these results are for it with its symmetry kept.", "The remaining notes are on the crystal's structure and ground state.", "The magnetic order is undecided, since the lowest states are too close to rank with confidence.", "The gap depends on the order: in r²SCAN+U and on the same k-points, another state, with opposed spins and no net moment, has a gap that is 0.08 eV wider."]}, "run_times": {"this_property": ["r²SCAN+U relaxation in a fixed cell, 7 runs (12 atoms, 300 k-points, spin-polarised): from 26 s (2 steps) to 48 s (6 steps) on 16 vCPUs, summing to 4.2 min.", "r²SCAN+U single point with band energies, 3 runs (12 atoms, 300 k-points, bands at 75 k-points, spin-polarised): 16 to 25 s each on 16 vCPUs (AMD EPYC), summing to 58 s.", "Together these used 83 vCPU-minutes."]}}